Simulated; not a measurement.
{"formula": "CsSn4O8", "space_group": "I4/m", "property": "electric field gradients and quadrupole couplings", "method": {"name": "r²SCAN", "program": "dft", "known_error": "In our tests on 74 crystals, 83 quadrupole couplings of various elements lay typically 10% from the measured ones, and within 25% four times in five, though small ones can be far off."}, "notes": ["The gradients are for atoms at rest. Vzz is the tensor's principal value of largest size. A coupling is the size of eQVzz/h, for the isotope's tabulated quadrupole moment Q (Stone, IAEA, INDC(NDS)-0833, 2021). A site's number counts its element's sites in the structure's order.", "Spin–orbit coupling is left out, which can move the gradients at and beside Sn. In our tests it moved some heavy elements' by next to nothing, and Bi's in Bi₂Se₃ by over half."], "caution": "Some of these results are doubtful; see the notes after them.", "structure": {"cell": {"a": 10.789, "c": 3.287}, "sites": [["Cs", "2a", 0, 0, 0], ["Sn", "8h", 0.1515, 0.3372, 0], ["O", "8h", 0.0407, 0.666, 0], ["O", "8h", 0.2914, 0.6567, 0]], "relaxed_in": "r²SCAN", "starting_structure": "a calculated one, made by putting other elements into a structure from the Materials Project or the Crystallography Open Database and relaxing it with the learned potential PET-OMat"}, "values": {"sites": {"Cs": {"Vzz_1e21_V_per_m2": 6.6, "asymmetry": 0.0, "isotope": "133Cs", "quadrupole_coupling_size_MHz": 0.548, "highest_NQR_line_MHz": 0.117}, "Sn": {"Vzz_1e21_V_per_m2": 6.67, "asymmetry": 0.12}, "O1": {"Vzz_1e21_V_per_m2": -9.88, "asymmetry": 0.04, "Vzz_axis": "at right angles to c", "isotope": "17O", "quadrupole_coupling_size_MHz": 6.12, "highest_NQR_line_MHz": 1.83}, "O2": {"Vzz_1e21_V_per_m2": -5.92, "asymmetry": 0.03, "Vzz_axis": "at right angles to c", "isotope": "17O", "quadrupole_coupling_size_MHz": 3.66, "highest_NQR_line_MHz": 1.1}}}, "ground_state": {"method": "r²SCAN", "program": "dft", "energy_above_hull_meV_per_atom": 40, "magnetic_order": "none"}, "notes_on_the_results": {"notes": ["By Löwdin's projections, O1's p orbital along the axis of Vzz holds 1.86 electrons, and the two across it 1.59 each on average; O2's p orbital along the axis of Vzz holds 1.77 electrons, and the two across it 1.62 each on average. These counts move charge from anions to cations, so they compare only between sites with like neighbours, and to about 0.03 electron. In our tests such counts followed large changes of a gradient, but not always those of about 10%.", "At Cs and Sn, a coarser mesh of k-points may change the gradient by up to a quarter, or by 0.04 × 10²¹ V/m² where it is small.", "The remaining notes are on the crystal's structure and ground state.", "The ground state's Fermi level lies about 2.3 eV above a gap of about 2.1 eV, with 1 electron between them for every 13 atoms."]}, "run_times": {"this_property": ["r²SCAN single point with electric field gradients, 2 runs (13 atoms): 14 s (625 k-points) and 15 s (1,029 k-points) on 16 vCPUs (Intel Xeon).", "r²SCAN single point (13 atoms, 625 k-points): 14 s on 16 vCPUs (Intel Xeon).", "Together these used 11 vCPU-minutes."]}}